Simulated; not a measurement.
{"formula": "Y2Rh3Ge", "space_group": "P6_3/mmc", "property": "relaxed structure and formation energy", "method": {"name": "r²SCAN", "program": "dft", "known_error": "On alloys and other crystals with few anions or none in our tests, it missed measured formation enthalpies by 0.05 eV per atom and volumes by 1.5% on average. Its competing phases and elements may have used any of our builds. Put on one zero, their energies agreed within 0.13 meV per atom in nine of ten, but about one magnetic run in fifty ended in another state."}, "notes": ["A learned potential took the relaxation's first steps, and DFT finished it. No distortion of lower symmetry was looked for, except any that an order of spins or orbitals brings, so the crystal may be unstable against one.", "The hull is built from a list of measured and predicted phases of these elements, in the same method. Most of those were relaxed by a learned potential and then loosely by DFT, which in a few left the potential's cell as it was.", "In our tests the cohesive energies of 22 transition metals missed by 0.4 eV per atom on average, and a compound carries its elements' errors in proportion.", "The states at the Fermi level are averaged over about 0.1 eV.", "The formation energy is relative to hcp Y (ferromagnetic in r²SCAN, unlike the real metal; the moments lower that metal by about 40 meV per Y atom), fcc Rh and diamond Ge."], "values": {"formation_energy_eV_per_atom": -0.899, "energy_above_hull_meV_per_atom": 27, "cohesive_energy_eV_per_atom": 5.64, "band_gap_eV": 0.0, "states_at_fermi_level_per_eV_per_atom": 0.67, "unenhanced_sommerfeld_coefficient_mJ_per_K2_per_mol_of_atoms": 1.57, "density_g_per_cm3": 8.77, "volume_Å3_per_atom": 17.65, "magnetic_order": "none", "dimensions_of_bonding": 3, "is_polar": false, "nearest_neighbours_Å": {"Rh–Ge": 2.57, "Y–Rh": 2.94}, "neighbours": {"Y": "9 Rh (3 at 2.94 and 6 at 3.15 Å), 4 Y (1 at 3.02 and 3 at 3.34 Å) and 3 Ge at 3.23 Å", "Rh": "2 Ge at 2.57 Å, 4 Rh (2 at 2.73 and 2 at 2.80 Å) and 6 Y (2 at 2.94 and 4 at 3.15 Å)", "Ge": "6 Rh at 2.57 Å and 6 Y at 3.23 Å [icosahedron]"}, "shortest_distances_of_other_pairs_Å": {"Ge–Ge": 3.99}, "lowest_mixture_of_other_formulas": [{"formula": "Y4Rh4Ge3", "space_group": "C2/c", "share_of_atoms": 0.458, "formation_energy_eV_per_atom": -1.022, "structure_is_by_analogy": true}, {"formula": "YRh2", "space_group": "Fd-3m", "share_of_atoms": 0.375, "formation_energy_eV_per_atom": -0.774, "structure_is_from": "the Materials Project"}, {"formula": "YRh2Ge", "space_group": "P6_3/mmc", "share_of_atoms": 0.167, "formation_energy_eV_per_atom": -0.926, "structure_is_from": "the Materials Project"}], "energy_above_that_mixture_meV_per_atom": 14}, "structure": {"cell": {"a": 5.538, "c": 7.975}, "sites": [["Y", "4f", "1/3", "2/3", 0.0608], ["Rh", "6h", 0.8313, 0.6626, 0.25], ["Ge", "2a", 0, 0, 0]], "relaxed_in": "r²SCAN", "before_relaxation": {"source": "a calculated one from the Alexandria database", "space_group": "P6_3/mmc", "cell": {"a": 5.578, "c": 8.037}, "sites": [["Y", "4f", "1/3", "2/3", 0.0609], ["Rh", "6h", 0.8308, 0.6616, 0.25], ["Ge", "2a", 0, 0, 0]]}}, "notes_on_the_results": {"notes": ["The crystal lies 27 meV per atom above another structure of this formula, one from the Materials Project in space group R-3m. That structure has a formation energy of −0.926 eV per atom and 17.6 Å³ per atom, and is listed with 6 atoms in its primitive cell. On its own mesh of k-points, that structure's gap is zero in r²SCAN. The Materials Project or the COD lists a sample in that space group.", "No lower state came from starting with parallel spins."]}, "run_times": {"relaxation_and_ground_state": ["The learned potential PET-MAD, first guess at the structure, which DFT may not use (12 atoms): 12 s on 4 vCPUs (Intel Xeon).", "r²SCAN single point, 5 runs (12 atoms): from 13 s (245 k-points, light settings) to 27 s (567 k-points) on 4 vCPUs (Intel Xeon), summing to 1.7 min.", "r²SCAN relaxation (12 atoms, 245 k-points, 5 steps): 6 s on 16 vCPUs (AMD EPYC).", "r²SCAN single point with band energies (12 atoms, 245 k-points, bands at 109 k-points): 10 s on 16 vCPUs (Intel Xeon).", "Together these used 12 vCPU-minutes."]}}